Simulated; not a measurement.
{"formula": "RbLiLa2Se4", "space_group": "Cmcm", "property": "refractive index and optical absorption", "method": {"name": "r²SCAN+rVV10 by independent particles, moved to HSE06's gap, without excitons, local fields, phonons or spin–orbit coupling", "program": "dft", "known_error": "In our tests on 54 crystals with direct gaps over 1.2 eV, it missed the refractive index measured below the gap by 3% on average, while Abbe numbers were about a quarter too high, and absorption near the edge was often only half the measured."}, "notes": ["r²SCAN+rVV10 misplaces the f levels of La, so the transitions from or to them are unreliable.", "The onsets share the error of HSE06's gap. In our tests on 150 semiconductors to which it gave 1 to 4 eV, HSE06 missed the measured gap by 0.3 eV on average, and was up to about 1 eV too narrow in ionic ones.", "Coordinates of k are in the reciprocal axes of the conventional cell.", "The remaining notes are on the crystal's structure and ground state.", "The gap in r²SCAN+rVV10 is typically 20 to 30% too narrow, by our tests."], "values": {"refractive_index_at_long_wavelengths": 2.32, "electronic_permittivity": 5.38, "refractive_index_at_589_nm": 2.49, "refractive_index_at_589_nm_by_polarisation": {"along a": 2.52, "along b": 2.45, "along c": 2.49}, "birefringence_at_long_wavelengths": 0.046, "birefringence_at_589_nm": 0.062, "abbe_number": null, "onset_of_direct_absorption_at_1_per_μm_eV": 2.87, "onset_above_band_gap_eV": 0.45, "onset_of_direct_absorption_at_10_per_μm_eV": 3.15, "direct_absorption_at_589_nm_per_μm": 0, "efficiency_of_an_ideal_solar_cell_0.5_μm_thick_by_direct_absorption_percent": 5.9}, "structure": {"cell": {"a": 4.391, "b": 14.599, "c": 14.989}, "sites": [["Rb", "4c", 0, 0.1078, 0.25], ["Li", "4c", 0, 0.8358, 0.25], ["La", "8f", 0, 0.3662, 0.0606], ["Se", "4a", 0, 0, 0], ["Se", "4c", 0, 0.4253, 0.25], ["Se", "8f", 0, 0.2624, 0.6113]], "relaxed_in": "r²SCAN+rVV10", "starting_structure": "a calculated one from the Alexandria database"}, "ground_state": {"method": "r²SCAN+rVV10", "program": "dft", "energy_above_hull_meV_per_atom": 4, "magnetic_order": "none"}, "notes_on_the_results": {"notes": ["Every transition is moved up by 0.41 eV, which makes the least direct gap 2.46 eV, as in HSE06. The band gap in HSE06 is 2.42 eV, and without phonons nothing is absorbed between the two.", "The transition across r²SCAN+rVV10's least direct gap, at a point near k = (0, 1, 0.33), is forbidden or nearly so: its Kane energy 2|p|²/m is under 0.01 eV. The first transition at that point whose mean Kane energy is 1 eV or more lies 0.57 eV higher.", "Direct absorption that is under 1 per μm, but can still matter in a thick piece, begins at the least direct gap of 2.46 eV.", "Some polarisation reaches 1 per μm at 2.84 eV, and at 2.99 eV all of them do, a spread of 0.15 eV. By axis, it is first reached at 2.84 eV along a, 2.93 eV along b and 2.99 eV along c.", "Up to 9 eV, the mean ε₂, smoothed by 0.1 eV, has peaks of 1.7 at 3.2 eV, 7.1 at 4.1 eV and 7.1 at 6.7 eV.", "The mean index rises by 0.1634 from 656 to 486 nm, for an Abbe number of 9.1, which doesn't count, since the crystal absorbs at or near those wavelengths.", "Sunlight (AM1.5G) offers 7.3 mA/cm² above the band gap of 2.42 eV, of which a film 500 nm thick on a mirror, with no reflection at its front, absorbs 3.0. With only the radiative loss of a perfect absorber with that gap, a film's efficiency would be 5.9%."]}, "run_times": {"this_property": ["HSE06 single point with band energies (16 atoms, 24 k-points, bands at 6 k-points): 34 s on 32 vCPUs (Intel Xeon).", "r²SCAN+rVV10 single point with independent-particle optics (16 atoms, 48 k-points, 24-point k-mesh for the optics, 231 bands, k·p interpolation between the k-points): 5.3 min on 4 vCPUs (Intel Xeon).", "r²SCAN+rVV10 single point with independent-particle optics (16 atoms, 48 k-points, 1 k-point for the optics, 79 empty bands): 1.7 min on 4 vCPUs (Intel Xeon).", "Together these used 46 vCPU-minutes."]}}